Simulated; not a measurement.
{"material": "amorphous SiO₂/largely crystalline HfO₂ with an oxide layer of 75% Nd and 25% Sm", "family": "dipole layers between amorphous silica and largely crystalline hafnia", "design": {"dopant": "Sm", "codopant": "Nd", "share": 75}, "added_cations_1e14_per_cm2": {"Nd": 5.44, "Sm": 1.81}, "method": "Learned potentials made this structure. NEP89 quenched the two films, and PET-MAD relaxed them, and then, with every mass set to 25 u, melted the middle of the stack at 5000 K, held it at 3200 K for 4.5 ps, cooled it to 1400 K in 9 ps and then to 100 K, and relaxed it. r²SCAN in our DFT code at 500 eV (PAW, Γ point, dipole correction) then relaxed it for up to 12 steps, towards 0.12 eV/Å. Atoms tagged 0 stayed where the potentials put them, and those tagged 2 moved as one body. The undoped stacks' and crystalline oxides' values were calculated beforehand in our DFT code, with the same PAW files. A threshold shift is the vacuum step of a blank, which is the same stack with a layer of HfO₂, less this stack's. The learned potential is poor for open 4f shells, so it melted La in place of Nd, and only the DFT relaxation tells the two apart. There Nd is trivalent, with its 4f electrons held in the core, so their levels are left out of the gap. The learned potential is poor for open 4f shells, so it melted Y in place of Sm, and only the DFT relaxation tells the two apart. There Sm is trivalent, with its 4f electrons held in the core, so their levels are left out of the gap.", "check_against_measurements": "This method missed its check: for six elements, differences between mean shifts were 0.32 V off, where 0.25 was allowed and predicting no change gives 0.44. That supports a large change's direction, and not its size. The other quantities are unchecked. No measured shift was compared for Nd. No measured shift was compared for Sm.", "limits": "There is no silicon channel, gate metal or fixed charge, and the layer was put at the interface by hand. The potentials have no explicit long-range electrostatics. PET-MAD's energies favour large dipoles more than r²SCAN's do, so it probably exaggerates differences between layers. The slab's free faces can set its gap. The melt's height is fixed by an assumed volume for each oxide, which the added thickness mostly repeats.", "note": "This is one small glass. Its step scatters from glass to glass by 0.6 to 1.2 V, depending on the layer, so only the mean of many is a prediction. A state's shares are as our DFT code divides it among the atoms, and another division would give other shares.", "caution": "Some of these results are doubtful; see the notes after them.", "zero_of_the_shifts": "The blank only adds HfO₂ to HfO₂, which should shift nothing, yet its vacuum step lies 0.26 ± 0.05 V from that of the stack with no layer, for an unknown cause. So the zero of these shifts is unsure by about that much, and those from the blank were mostly more negative than the measured ones.", "threshold_shift_of_all_cells_V": {"mean": -0.48, "standard_error": 0.07, "cells": 128, "mean_from_the_stack_with_no_layer": -0.215}, "r2SCAN": {"vacuum_step_hafnia_less_silica_eV": 0.039, "slab_gap_eV": 4.097, "highest_filled_state_shares": {"Si": 0.02, "O": 0.95, "Hf": 0.01, "Nd": 0.01, "Sm": 0.01}, "lowest_empty_state_shares": {"Si": 0.29, "O": 0.67, "Hf": 0.01, "Nd": 0.02, "Sm": 0.0}, "threshold_shift_V": -1.286, "largest_force_left_eV_per_angstrom": 0.079, "dopants": {"Nd": {"effective_coordination_number": 5.26, "oxygen_bond_angstrom": 2.376, "share_of_its_oxygens_on_Si": 0.4, "share_of_its_oxygens_on_Hf": 0.56}, "Sm": {"effective_coordination_number": 5.04, "oxygen_bond_angstrom": 2.307, "share_of_its_oxygens_on_Si": 0.4, "share_of_its_oxygens_on_Hf": 0.5}}, "Si_O_Si_bridges": 42, "oxygens_on_one_Si": 11, "O_O_bonds": 0}, "structure_from_the_learned_potentials": {"cell_angstrom": [10.5, 10.5, 29.0], "elements": "Si O O O O O O Si O Si O O Si O Si Si O O O O O O O Si O Si Si Si O Si O O Si O Si O O O Si Si O O O O O O Si Si O O O O O O Si Si O O O O O Si Si O O O O Si O Si O Si Hf O O Hf O O Hf Hf Hf O O Hf O O Hf O O O O O O Hf Hf O O Hf O O O O O O O O Hf O O Hf O O Hf Hf O O Hf O O O O O O Hf O Hf O O O Hf O O O Hf Hf Hf Hf O O O O O Hf Hf O Nd O O O Sm O Nd Nd Sm Nd O O O O O O Nd O Nd", "tags": "11101010101011101001100101010110001111101001011000011100110100110100000121111222111222112121221211121112111222122122121122212111121221212121222211111111111111111111", "positions_angstrom": [[9.006, 1.998, 13.321], [3.061, 1.506, 14.365], [4.817, 6.472, 10.042], [4.388, 4.452, 5.886], [2.69, 7.363, 11.128], [7.135, 4.186, 5.819], [2.762, 2.397, 11.932], [8.097, 5.47, 6.194], [9.806, 2.676, 14.535], [2.338, 1.19, 5.63], [6.096, 0.989, 9.617], [5.652, 2.505, 7.263], [5.821, 7.509, 9.41], [7.322, 6.639, 9.634], [5.14, 6.896, 13.932], [0.326, 8.301, 8.255], [8.689, 8.094, 11.824], [5.387, 7.601, 7.864], [7.51, 8.94, 6.797], [6.747, 3.962, 15.116], [7.238, 4.492, 12.558], [2.685, 3.723, 7.598], [7.8, 0.941, 7.388], [2.68, 3.121, 10.522], [9.202, 10.196, 5.242], [6.495, 3.446, 13.628], [0.176, 9.542, 5.573], [3.734, 6.124, 11.197], [9.549, 5.746, 5.493], [3.262, 2.804, 13.421], [4.569, 8.432, 13.843], [5.148, 8.707, 5.602], [6.307, 1.23, 8.035], [0.181, 9.492, 7.187], [2.452, 8.896, 10.534], [9.257, 2.98, 11.956], [9.632, 7.886, 9.341], [3.811, 9.725, 10.127], [7.36, 5.078, 8.882], [5.132, 10.328, 5.858], [7.331, 2.037, 13.452], [1.743, 5.409, 5.658], [5.978, 4.854, 8.1], [3.062, 4.696, 10.763], [0.517, 6.892, 7.465], [3.543, 2.224, 9.41], [8.394, 4.223, 11.418], [0.481, 6.482, 5.891], [0.49, 7.967, 5.105], [2.345, 2.781, 5.173], [3.814, 0.568, 5.313], [6.206, 8.89, 10.091], [1.616, 8.697, 9.14], [4.549, 6.037, 15.131], [2.765, 4.144, 6.028], [6.256, 7.944, 6.533], [7.644, 3.954, 9.979], [9.197, 5.639, 11.08], [8.501, 5.274, 7.77], [5.529, 0.094, 11.994], [6.557, 0.323, 5.195], [7.849, 10.387, 6.126], [5.331, 10.27, 10.466], [1.583, 9.622, 11.656], [1.267, 0.123, 5.001], [1.293, 2.841, 9.596], [5.297, 0.058, 7.484], [2.272, 2.344, 8.343], [1.971, 1.234, 7.214], [5.749, 4.013, 6.709], [7.004, 6.656, 5.914], [8.818, 7.172, 10.557], [9.922, 2.266, 23.564], [1.618, 2.196, 18.44], [7.137, 3.83, 20.315], [0.438, 5.942, 19.855], [2.706, 7.848, 16.423], [3.524, 4.014, 23.991], [2.082, 7.513, 22.469], [4.673, 5.763, 23.557], [3.051, 3.852, 18.691], [9.724, 7.497, 19.931], [4.549, 3.979, 20.149], [9.92, 5.765, 23.573], [5.922, 5.764, 21.972], [5.964, 0.512, 23.938], [0.255, 2.341, 19.855], [4.548, 0.5, 20.164], [8.773, 7.516, 23.999], [6.872, 2.194, 18.15], [8.776, 0.522, 23.999], [9.709, 0.557, 20.169], [8.774, 4.013, 23.994], [4.671, 9.26, 23.563], [0.307, 9.308, 19.871], [0.672, 9.258, 21.987], [8.904, 5.126, 17.05], [8.132, 3.922, 18.439], [9.414, 2.193, 18.206], [0.715, 4.016, 23.937], [6.941, 7.511, 20.304], [9.587, 9.503, 18.137], [1.729, 4.114, 20.243], [3.2, 9.262, 22.175], [1.063, 6.515, 17.989], [4.256, 2.234, 18.404], [2.976, 7.621, 18.517], [8.451, 2.266, 22.175], [0.716, 0.515, 23.937], [7.337, 7.515, 22.466], [0.676, 6.878, 14.862], [3.524, 7.513, 23.99], [9.923, 9.264, 23.574], [5.502, 5.795, 19.893], [8.45, 9.267, 22.188], [3.196, 5.763, 22.174], [0.57, 8.213, 16.418], [0.679, 2.264, 21.982], [4.464, 7.535, 20.009], [9.747, 4.249, 19.691], [0.67, 5.768, 21.985], [3.203, 2.262, 22.181], [5.965, 4.02, 23.938], [5.695, 2.248, 19.917], [3.525, 0.511, 23.994], [5.632, 9.241, 19.858], [1.738, 0.466, 20.348], [7.087, 0.586, 20.342], [2.738, 3.788, 16.685], [7.338, 0.516, 22.471], [1.812, 7.527, 20.314], [8.449, 5.766, 22.184], [5.964, 7.51, 23.933], [8.282, 0.508, 18.688], [7.335, 4.016, 22.465], [3.036, 0.45, 18.722], [4.671, 2.263, 23.57], [3.773, 5.726, 18.397], [5.925, 2.27, 21.987], [1.607, 9.296, 18.321], [0.714, 7.515, 23.947], [5.925, 9.259, 21.98], [2.086, 4.013, 22.465], [2.088, 0.512, 22.466], [2.384, 3.995, 14.027], [5.063, 2.195, 16.153], [6.76, 7.111, 14.037], [4.559, 6.097, 12.568], [6.908, 9.5, 18.302], [2.538, 5.661, 15.521], [6.707, 5.496, 18.358], [8.112, 7.483, 18.133], [6.71, 9.732, 13.637], [3.444, 9.716, 15.252], [8.607, 5.775, 14.943], [9.075, 7.84, 15.996], [5.521, 0.199, 15.317], [4.91, 3.115, 13.426], [9.23, 0.402, 13.167], [3.028, 0.753, 16.737], [1.024, 9.754, 15.218], [1.215, 2.079, 15.89], [4.188, 9.29, 18.308], [0.068, 9.021, 13.128]]}, "structure_after_r2SCAN": {"cell_angstrom": [10.5, 10.5, 29.0], "elements": "Si O O O O O O Si O Si O O Si O Si Si O O O O O O O Si O Si Si Si O Si O O Si O Si O O O Si Si O O O O O O Si Si O O O O O O Si Si O O O O O Si Si O O O O Si O Si O Si Hf O O Hf O O Hf Hf Hf O O Hf O O Hf O O O O O O Hf Hf O O Hf O O O O O O O O Hf O O Hf O O Hf Hf O O Hf O O O O O O Hf O Hf O O O Hf O O O Hf Hf Hf Hf O O O O O Hf Hf O Nd O O O Sm O Nd Nd Sm Nd O O O O O O Nd O Nd", "tags": "11101010101011101001100101010110001111101001011000011100110100110100000121111222111222112121221211121112111222122122121122212111121221212121222211111111111111111111", "positions_angstrom": [[8.655, 2.056, 13.296], [2.714, 2.127, 14.423], [4.833, 6.525, 10.081], [4.388, 4.452, 5.886], [2.61, 7.401, 11.05], [7.135, 4.186, 5.819], [2.667, 2.562, 11.93], [8.097, 5.47, 6.194], [9.507, 2.715, 14.467], [2.338, 1.19, 5.63], [6.078, 1.013, 9.61], [5.652, 2.505, 7.263], [5.815, 7.553, 9.418], [7.317, 6.677, 9.602], [4.848, 7.181, 13.912], [0.326, 8.301, 8.255], [8.676, 8.035, 11.809], [5.387, 7.601, 7.864], [7.51, 8.94, 6.797], [6.531, 4.312, 15.15], [7.162, 4.688, 12.581], [2.685, 3.723, 7.598], [7.8, 0.941, 7.388], [2.644, 3.201, 10.483], [9.202, 10.196, 5.242], [6.307, 3.735, 13.686], [0.176, 9.542, 5.573], [3.676, 6.202, 11.173], [9.549, 5.746, 5.493], [3.029, 3.29, 13.343], [4.284, 8.704, 13.764], [5.148, 8.707, 5.602], [6.307, 1.23, 8.035], [0.181, 9.492, 7.187], [2.392, 8.96, 10.565], [9.008, 2.947, 11.916], [9.623, 7.884, 9.317], [3.782, 9.759, 10.184], [7.343, 5.11, 8.882], [5.132, 10.328, 5.858], [7.021, 2.266, 13.522], [1.743, 5.409, 5.658], [5.978, 4.854, 8.1], [3.07, 4.767, 10.672], [0.517, 6.892, 7.465], [3.525, 2.248, 9.425], [8.267, 4.278, 11.428], [0.481, 6.482, 5.891], [0.49, 7.967, 5.105], [2.345, 2.781, 5.173], [3.814, 0.568, 5.313], [6.198, 8.946, 10.059], [1.583, 8.775, 9.142], [4.215, 6.438, 15.167], [2.765, 4.144, 6.028], [6.256, 7.944, 6.533], [7.514, 3.994, 10.001], [9.171, 5.605, 11.004], [8.501, 5.274, 7.77], [5.544, 0.159, 11.998], [6.557, 0.323, 5.195], [7.849, 10.387, 6.126], [5.319, 10.304, 10.491], [1.505, 9.657, 11.696], [1.267, 0.123, 5.001], [1.27, 2.879, 9.553], [5.297, 0.058, 7.484], [2.272, 2.344, 8.343], [1.971, 1.234, 7.214], [5.749, 4.013, 6.709], [7.004, 6.656, 5.914], [8.819, 7.151, 10.524], [9.209, 2.752, 23.381], [0.987, 2.619, 18.264], [6.446, 4.339, 20.104], [-0.254, 6.408, 19.655], [2.117, 8.32, 16.277], [2.811, 4.5, 23.808], [1.368, 7.999, 22.286], [3.959, 6.249, 23.374], [2.397, 4.325, 18.509], [9.04, 7.972, 19.69], [3.865, 4.459, 19.974], [9.207, 6.251, 23.39], [5.209, 6.25, 21.789], [5.251, 0.999, 23.755], [-0.416, 2.817, 19.663], [3.902, 0.98, 20.012], [8.059, 8.002, 23.816], [6.223, 2.664, 17.958], [8.062, 1.008, 23.816], [9.036, 1.03, 19.976], [8.06, 4.5, 23.811], [3.958, 9.746, 23.38], [-0.359, 9.786, 19.689], [-0.042, 9.744, 21.804], [8.373, 5.765, 17.034], [7.487, 4.437, 18.242], [8.762, 2.689, 18.033], [0.002, 4.502, 23.754], [6.274, 7.996, 20.108], [8.97, 9.989, 17.92], [1.048, 4.589, 20.034], [2.486, 9.748, 21.992], [0.458, 6.991, 17.823], [3.615, 2.717, 18.236], [2.338, 8.064, 18.397], [7.738, 2.752, 21.992], [0.002, 1.001, 23.754], [6.624, 8.001, 22.283], [0.082, 7.412, 14.655], [2.811, 7.999, 23.807], [9.21, 9.75, 23.391], [4.852, 6.256, 19.705], [7.737, 9.753, 22.005], [2.483, 6.25, 21.991], [-0.028, 8.775, 16.341], [-0.035, 2.75, 21.799], [3.793, 7.976, 19.885], [9.062, 4.713, 19.545], [-0.043, 6.254, 21.802], [2.49, 2.748, 21.998], [5.252, 4.506, 23.755], [5.044, 2.735, 19.737], [2.811, 0.997, 23.811], [4.998, 9.69, 19.686], [1.059, 0.923, 20.17], [6.424, 1.069, 20.148], [2.075, 4.225, 16.497], [6.625, 1.002, 22.288], [1.117, 8.007, 20.141], [7.736, 6.252, 22.001], [5.251, 7.996, 23.75], [7.628, 0.989, 18.495], [6.622, 4.502, 22.282], [2.427, 0.907, 18.606], [3.958, 2.749, 23.387], [3.148, 6.187, 18.186], [5.212, 2.756, 21.804], [0.964, 9.756, 18.139], [0.001, 8.002, 23.764], [5.212, 9.745, 21.797], [1.373, 4.499, 22.282], [1.374, 0.998, 22.284], [2.205, 4.617, 13.626], [4.547, 2.557, 16.059], [6.461, 7.443, 14.006], [4.433, 6.269, 12.582], [6.275, 9.965, 18.12], [2.073, 6.131, 15.347], [6.07, 6.013, 18.167], [7.468, 7.964, 17.962], [6.438, 9.957, 13.861], [3.005, 10.088, 15.062], [8.264, 6.295, 14.858], [8.491, 8.394, 15.823], [5.104, 0.55, 15.308], [4.701, 3.477, 13.467], [8.733, 0.448, 13.138], [2.557, 1.11, 16.628], [0.501, 10.236, 15.094], [0.784, 2.37, 15.85], [3.547, 9.723, 18.198], [-0.221, 9.239, 13.032]]}, "notes_on_the_results": {"known_limit": "Where our DFT code holds a lanthanide's 4f shell in the core, it uses pslibrary's PAW files with an added f projector. That projector was set by agreement with VASP, so a repeat in VASP isn't wholly independent. "}, "run_times": ["melt and quench of 2 cells with the learned potential PET-MAD, 64 runs (164 atoms): 2,916 to 4,838 s each on 4 vCPUs (AMD EPYC, Intel Xeon).", "r²SCAN relaxation in our DFT code, 128 runs (164 atoms): 154 to 1,115 s each on 16 vCPUs (AMD EPYC, Intel Xeon).", "HSE06 single point in our DFT code, 4 runs (164 atoms): 474 to 1,267 s each on 16 vCPUs (AMD EPYC, Intel Xeon)."]}